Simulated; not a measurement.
{"formula": "NaFe2(HPO4)(PO4)", "space_group": "P-1", "property": "band gap and magnetic moments under pressure", "method": {"name": "r²SCAN+U (U = 2.5 eV on Fe), from cells of slightly less and more volume with the shape and atoms relaxed, at 0 K", "program": "dft", "known_error": "In our tests of r²SCAN on nine mostly stiff crystals without moments, the gap's dE/d ln V was on average 1.0 eV from the measured one and its dE/dP 7 meV per GPa, though a soft crystal's error per GPa can be many times that, and those tests say nothing of a magnet's slopes."}, "notes": ["The remaining notes are on the crystal's structure and ground state.", "In our tests on oxides, the gap in r²SCAN with a U missed measured ones by 0.5 eV on average, and was about as often too wide as too narrow.", "r²SCAN+U can choose the wrong magnetic order, or give one to a crystal that really has none."], "caution": "Some of these results are doubtful; see the notes after them.", "values": {"gap_slope_with_pressure_meV_per_GPa": null, "gap_slope_with_log_volume_eV": null, "least_direct_gap_slope_with_log_volume_eV": null, "log_moment_slope_with_log_volume": null, "hydrostatic_bulk_modulus_GPa": null}, "structure": {"cell": {"a": 5.192, "b": 8.502, "c": 8.865, "alpha": 94.52, "beta": 100.7, "gamma": 105.29}, "sites": [["Na", "2i", 0.0744, 0.313, 0.3132], ["Fe", "2i", 0.1839, 0.8804, 0.0931], ["Fe", "2i", 0.2779, 0.3961, 0.7271], ["H", "2i", 0.4257, 0.9383, 0.624], ["P", "2i", 0.3518, 0.7473, 0.4264], ["P", "2i", 0.3782, 0.2571, 0.063], ["O", "2i", 0.1002, 0.6004, 0.365], ["O", "2i", 0.1896, 0.1184, 0.1289], ["O", "2i", 0.207, 0.2587, 0.899], ["O", "2i", 0.3036, 0.8238, 0.5841], ["O", "2i", 0.3478, 0.7736, 0.9469], ["O", "2i", 0.38, 0.8793, 0.3172], ["O", "2i", 0.3892, 0.3085, 0.5395], ["O", "2i", 0.4168, 0.4177, 0.166]], "relaxed_in": "r²SCAN+U (U = 2.5 eV on Fe)", "starting_structure": "a measured one from the Crystallography Open Database"}, "ground_state": {"method": "r²SCAN+U", "program": "dft", "energy_above_hull_meV_per_atom": 22, "band_gap_eV": 3.02, "magnetic_order": "ferrimagnetic"}, "notes_on_the_results": {"notes": ["Under pressure the cell's shape doesn't follow smoothly, so the numbers that follow may be far off, and don't count as results. With 2% less and more volume (steps of 0.02 in ln V), and the shape and atoms relaxed, in the same magnetic order, the pressure changes by +0.78 and −0.64 GPa, which is a bulk modulus of 35.7 GPa. Each 1% of volume changes a by 0.20%, b by 0.38% and c by 0.41%, and the angles too. The r²SCAN+U gap changes by +12 meV when squeezed and by −9 meV when stretched, so dE/d ln V is −0.54 eV and dE/dP is 15.0 meV per GPa. The least direct gap changes by +9 meV when squeezed and by −13 meV when stretched, so its dE/d ln V is −0.55 eV and its dE/dP is 15.5 meV per GPa. The integral of the spin density's size, which is 0.57 μB per atom, changes by −0.02% when squeezed and by +0.02% when stretched, so d ln m/d ln V is 0.01.", "The remaining notes are on the crystal's structure and ground state.", "Its opposed Fe moments are equal, as in an antiferromagnet, and it counts as ferrimagnetic only because no symmetry relates their sites."]}, "run_times": {"this_property": ["r²SCAN+U relaxation in a fixed cell, 11 runs (28 atoms, 112 k-points, spin-polarised): from 94 s (4 steps) to 4.0 min (7 steps) on 16 vCPUs, summing to 28 min.", "r²SCAN+U single point with band energies, 3 runs (28 atoms, 112 k-points, bands at 69 k-points, spin-polarised): 50 to 54 s each on 16 vCPUs (AMD EPYC), summing to 2.6 min.", "Together these used 8.3 vCPU-hours."]}}